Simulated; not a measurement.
{"formula": "ZnTe", "space_group": "F-43m", "property": "sound speeds, the Debye temperature, and rough estimates of the thermal conductivity", "method": {"name": "Christoffel's equation for sound, starting from the crystal as relaxed in vdW-DF3-opt2", "program": "VASP 6.6.1", "run_in": "vdW-DF3-opt2", "by_quantity": ["Debye temperature, longitudinal speed of sound, transverse speed of sound: vdW-DF3-opt2, from the elastic constants"], "in_general": "The elastic constants, from strained cells in the ground state's own method, give the speeds and the Debye temperature. Cahill's model gives the conductivity of a glass, and Slack's formula a rough one for the crystal, with no scattering calculated and the anharmonicity guessed from Poisson's ratio. In our test on 51 measured crystals, with r²SCAN's elastic constants, Slack's was typically off by a factor of 2.6, either way. The ground state's own program gives the stresses. Our own scripts fit the elastic constants to them, and apply the published formulas."}, "structure": {"cell": {"a": 6.126}, "sites": [["Zn", "4a", 0, 0, 0], ["Te", "4c", 0.25, 0.25, 0.25]], "relaxed_in": "vdW-DF3-opt2", "starting_structure": "a measured one from the Crystallography Open Database"}, "values": {"longitudinal_sound_speed_of_a_polycrystal_in_km/s": 3.71, "shear_sound_speed_of_a_polycrystal_in_km/s": 2.01, "Debye_mean_of_the_sound_speeds_in_km/s": 2.22, "highest_sound_speed_in_any_direction_in_km/s": 3.95, "lowest_sound_speed_in_any_direction_in_km/s": 1.61, "acoustic_impedance_of_a_polycrystal_in_MRayl": 20.7, "Debye_temperature_from_the_elastic_constants_in_K": 216, "least_lattice_thermal_conductivity_at_300_K_by_Cahill's_model_in_W/(m_K)": 0.44, "lattice_thermal_conductivity_at_300_K_by_Slack's_formula_in_W/(m_K)": 6.5}, "notes_on_the_results": {"notes": ["Sound, from the elastic constants by VASP's vdW-DF3-opt2: in a polycrystal 3.71 km/s lengthwise and 2.01 in shear, from a bulk modulus of 46.6 GPa, a shear modulus of 22.5 GPa and a density of 5.58 g/cm³. Its acoustic impedance is 20.7 MRayl.", "The three waves' speeds in km/s are 3.44, 2.33 and 2.33 along a. Over all directions they range from 1.61 to 3.95.", "Debye temperature: 216 K, from a mean speed of 2.22 km/s, which is over the single crystal's directions and weights the slowest waves most.", "Cahill's model gives 0.44 W/(m K) at 300 K for the conductivity that its lattice would have as a glass, which is roughly the least that it could have.", "Slack's formula gives 6.5 W/(m K) at 300 K, for 2 atoms in the primitive cell and a Grüneisen parameter of 1.72, which is only guessed from Poisson's ratio, 0.29. No scattering of phonons was calculated."]}, "run_times": {"this_calculation": ["The learned potential PET-OMat, finite-difference Hessian to precondition DFT's relaxation, 2 runs (2 atoms): 9 s each on 4 vCPUs (AMD EPYC).", "VASP, vdW-DF3-opt2 relaxation in a fixed cell for the elastic constants, 2 runs (2 atoms, 7×7×7 k-mesh, 2 steps): 27 to 29 s each on 16 vCPUs (AMD EPYC).", "Together these used 16 vCPU-minutes."]}}